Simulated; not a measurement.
{"formula": "La12Fe6Sn", "space_group": "Im-3", "property": "magnetic ground state among collinear orders", "method": {"name": "r²SCAN", "program": "dft", "known_error": "On metals of V to Ni other than oxides and halides in our tests, it told rightly whether a magnet has a net moment or is an antiferromagnet in 82 of 96, made strong magnets' net moments 14% too large on average, and gave moments to 13 of 22 that have no magnetic order. Its competing phases and elements may have used any of our builds. Put on one zero, their energies agreed within 0.13 meV per atom in nine of ten, but about one magnetic run in fifty ended in another state."}, "notes": ["The moments are spins alone, and a site's is that within a sphere whose radius is about 0.4 of its atom's shortest bond.", "The values with spin–orbit coupling rest on a further run, with no atom moved and the spins started along c. All the others leave it out.", "r²SCAN puts the magnetic metals Cr, Fe and Co too low in energy beside many of their compounds, so one that has been made can seem unstable, most of all where that element is among its competing phases.", "Plain r²SCAN's moments in the antiferromagnetic metals that we tested were about right where the measured ones are large, but 1 to 2 μB too high where those are about 2 μB or less. Plain r²SCAN also gives moments, small or large, to many metals that have no magnetic order."], "caution": "Some of these results are doubtful; see the notes after them.", "values": {"magnetic_order": "antiferromagnetic", "kind_of_order_is_decided_in_this_method": true, "net_moment_μB_per_formula_unit": 0.0, "site_moments_μB": {"La": [0.22, -0.22, 0.11, -0.11, 0.0], "Fe": [2.34, -2.34, 2.32, -2.32, 2.27, -2.27]}, "with_spin_orbit": {"sizes_of_spin_moments_μB": {"La": {"from": 0.0, "to": 0.22}, "Fe": 2.31}}, "without_it_on_the_same_k_points": {"sizes_of_spin_moments_μB": {"La": {"from": 0.0, "to": 0.22}, "Fe": 2.31}}, "list_of_orders": [{"order": "the ground state's order (spins opposed in none of the Fe–Fe pairs at 2.21 Å and 1/3 at 4.21 Å)", "energy_meV_per_magnetic_atom": -17.0}, {"order": "spins opposed in none of the Fe–Fe pairs at 2.21 Å and 2/3 at 4.21 Å", "energy_meV_per_magnetic_atom": -5.9}, {"order": "parallel spins", "energy_meV_per_magnetic_atom": 0}, {"order": "spins opposed in none of the Fe–Fe pairs at 2.21 Å and all at 4.21 Å", "energy_meV_per_magnetic_atom": 57}, {"order": "spins opposed in all of the Fe–Fe pairs at 2.21 Å and half at 4.21 Å", "energy_meV_per_magnetic_atom": 247}]}, "structure": {"cell": {"a": 10.318}, "sites": [["La", "24g", 0, 0.1952, 0.3002], ["Fe", "12e", 0.1071, 0, 0.5], ["Sn", "2a", 0, 0, 0]], "relaxed_in": "r²SCAN", "starting_structure": "a guess, made by putting other elements into a known structure and scaling its cell"}, "ground_state": {"method": "r²SCAN", "program": "dft", "energy_above_hull_meV_per_atom": 153}, "notes_on_the_results": {"notes": ["By their coarse meshes of k-points, the list's energies can be several meV off.", "Spins are parallel out to 2.21 Å, and opposed in 1/3 of the Fe–Fe pairs at 4.20 Å. The spins form alternating (100) layers, 1.1 to 2.9 Å apart.", "This is the lowest state found from 13 collinear starts. The list's distances and energies, per Fe, are from rougher runs with fewer k-points, on the structure relaxed from parallel spins. With the two compared states relaxed and with the full k-points, this state lies 22 meV per Fe below parallel spins. The list leaves out further states, from +80 up.", "By our own fit to the orders' energies, the couplings compete. So a non-collinear order, which this search leaves out, may be lower.", "In its magnetic order, a distortion strains the crystal by up to 0.9% and shifts atoms by up to 0.03 Å, which is averaged out in the structure that is given."]}}